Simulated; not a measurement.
{"formula": "C6H6Au2N4Sn", "space_group": "C2/c", "property": "relaxed structure and formation energy", "method": {"name": "r²SCAN+rVV10", "program": "dft", "known_error": "On molecular and organic crystals with hydrogen in our tests, none with a Hubbard U, it put 14 formation energies 0.1 eV per atom below their measured enthalpies, and made volumes 5% too small, on average. Its competing phases and elements may have used one too. Put on one zero, their energies agreed within 0.13 meV per atom in nine of ten, but about one magnetic run in fifty ended in another state."}, "notes": ["The values with spin–orbit coupling rest on a further run, with no atom moved. All the others leave it out.", "The hull is built from a list of measured and predicted phases of these elements, in the same method. Most of those were relaxed by a learned potential and then loosely by DFT, which in a few left the potential's cell as it was.", "In our tests the cohesive energies of 22 transition metals missed by 0.4 eV per atom on average, and a compound carries its elements' errors in proportion.", "The formation energy leaves out zero-point energy, which matters with so much hydrogen.", "An organic compound can lie far above the hull and still keep, since its bonds change only over high barriers.", "The groups are judged by their atoms' distances, and leave out bonds to metals.", "A label such as Au1 counts that element's sites, in the structure's order.", "Our list of phases has no other structure of this formula, so none was compared.", "The gap in r²SCAN+rVV10 is typically 20 to 30% too narrow, by our tests.", "With spin–orbit coupling a gap in r²SCAN+rVV10 is usually too narrow, so it needn't be nearer the real one than the gap without."], "caution": "Some of these results are doubtful; see the notes after them.", "structure": {"cell": {"a": 18.242, "b": 10.605, "c": 6.318, "beta": 109.47}, "sites": [["Au", "4a", 0, 0, 0], ["Au", "4e", 0, 0.2672, 0.25], ["Sn", "4c", 0.25, 0.25, 0], ["C", "8f", 0.099, 0.2727, 0.5014], ["C", "8f", 0.1055, 0.0674, 0.0537], ["C", "8f", 0.196, 0.3946, 0.1241], ["N", "8f", 0.1573, 0.2749, 0.6496], ["N", "8f", 0.1665, 0.1104, 0.0819], ["H", "8f", 0.1341, 0.3943, 1.0282], ["H", "8f", 0.2053, 0.3746, 0.3], ["H", "8f", 0.222, 0.4847, 0.1074]], "relaxed_in": "r²SCAN+rVV10", "before_relaxation": {"source": "a measured one from the Crystallography Open Database", "space_group": "C2/c", "cell": {"a": 18.206, "b": 11.118, "c": 6.579, "beta": 111.09}, "sites": [["Au", "4a", 0, 0, 0], ["Au", "4e", 0, 0.2729, 0.25], ["Sn", "4c", 0.25, 0.25, 0], ["C", "8f", 0.0981, 0.2779, 0.5092], ["C", "8f", 0.1042, 0.0732, 0.044], ["C", "8f", 0.1996, 0.3914, 0.1165], ["N", "8f", 0.1557, 0.2779, 0.658], ["N", "8f", 0.1627, 0.1179, 0.0675], ["H", "8f", 0.1547, 0.4221, 0.9999], ["H", "8f", 0.1834, 0.3624, 0.2312], ["H", "8f", 0.2377, 0.4544, 0.1715]]}}, "values": {"formation_energy_eV_per_atom": 0.15, "energy_above_hull_meV_per_atom": 332, "cohesive_energy_eV_per_atom": 4.62, "band_gap_eV": 2.21, "gap_is_direct": false, "least_direct_gap_eV": 2.23, "density_g_per_cm3": 3.73, "volume_Å3_per_atom": 15.16, "magnetic_order": "none", "formation_energy_with_spin_orbit_eV_per_atom": 0.152, "band_gap_with_spin_orbit_eV": 2.05, "least_direct_gap_with_spin_orbit_eV": 2.07, "covalent_groups_of_non_metals_per_formula_unit": {"CN": 4, "CH3": 2}, "dimensions_of_bonding": 3, "is_polar": false, "nearest_neighbours_Å": {"C–H": 1.09, "C–N": 1.16, "Au–C": 1.97, "Sn–C": 2.11}, "neighbours": {"Au1 and Au2": "2 C at 1.97 Å (177 to 180° apart)", "Sn": "2 C at 2.11 Å and 4 N (2 at 2.30 and 2 at 2.31 Å)", "C1 and C2": "1 N at 1.16 Å and 1 Au at 1.97 Å (N–C–Au 178 to 179°)", "C3": "3 H at 1.09 Å and 1 Sn at 2.11 Å", "N1 and N2": "1 C at 1.16 Å and 1 Sn at 2.30 to 2.31 Å (C–N–Sn 153 to 162°)", "H1, H2 and H3": "1 C at 1.09 Å"}, "shortest_distances_of_other_pairs_Å": {"Au–Au": 3.16}, "lowest_mixture_of_other_formulas": [{"formula": "C3H6N6", "space_group": "P2_1/c", "share_of_atoms": 0.395, "formation_energy_eV_per_atom": -0.23}, {"formula": "C", "share_of_atoms": 0.237}, {"formula": "NH3", "space_group": "P2_13", "share_of_atoms": 0.21, "formation_energy_eV_per_atom": -0.365, "structure_is_from": "the Materials Project"}, {"formula": "AuSn", "space_group": "P6_3/mmc", "share_of_atoms": 0.105, "formation_energy_eV_per_atom": -0.135, "structure_is_from": "the Materials Project"}, {"formula": "Au", "share_of_atoms": 0.053}], "energy_above_that_mixture_meV_per_atom": 332}, "measured": ["Measured at 295 K: a = 18.206 Å, b = 11.118 Å, c = 6.579 Å and β = 111.09° (Deák et al., Journal of the American Chemical Society, 2009; COD 4103984). The relaxed volume is 7.2% smaller. In the measured cell, the relaxed fractional coordinates put every atom but H within 0.13 Å of its measured place, and every H within 0.57 Å. A measured place of H is often rough, above all where it was found with X-rays, which hardly see H and put it too near the atom that it is bonded to. One C atom's nearest N in the measured crystal lies at 1.13 Å, and in the relaxed one those two lie 1.16 Å apart. Either the calculation or the measurement may be at fault, since published coordinates are often much less sure than the cell.", "Measured: volume 16.35 Å³/atom (295 K, diffraction)."], "notes_on_the_results": {"notes": ["DFT reaches this structure both by itself and after a learned potential has taken the relaxation's first steps. No distortion of lower symmetry was looked for, except any that an order of spins or orbitals brings, so the crystal may be unstable against one.", "Its volume ends 7% smaller than in the measured structure from which it began.", "The formation energy is relative to fcc Au, grey Sn, graphite, N₂ molecules and H₂ molecules.", "No moments survive from a start with parallel spins.", "The band gap is indirect, from Γ to a point near k = (0, 0.4, 0). At their nearest, the two edges' k-points lie 0.24 Å⁻¹ apart. The least direct gap lies at a point near k = (0, 0.39, 0). Here k is in the reciprocal axes of the conventional cell."]}, "run_times": {"relaxation_and_ground_state": ["The learned potential PET-MAD, first guess at the structure, which DFT may not use (38 atoms): 14 s on 4 vCPUs (Intel Xeon).", "r²SCAN+rVV10 single point, 3 runs (38 atoms): from 13 s (24 k-points, spin-polarised) to 16 s (72 k-points) on 16 vCPUs (AMD EPYC), summing to 43 s.", "r²SCAN+rVV10 single point (38 atoms, 12 k-points): 15 s on 4 vCPUs (AMD EPYC).", "r²SCAN+rVV10 relaxation, 3 runs (38 atoms): from 19 s (12 k-points, 9 steps) to 29 s (24 k-points, 12 steps) on 16 vCPUs (AMD EPYC), summing to 68 s.", "r²SCAN+rVV10 single point with band energies, 2 runs (38 atoms, 24 k-points): 17 s (bands at 37 k-points) and 19 s (bands at 48 k-points) on 16 vCPUs (AMD EPYC).", "r²SCAN+rVV10+SOC single point with band energies, 2 runs (38 atoms, 12 k-points): 20 s (bands at 9 k-points) and 30 s (with a search for the band edges over many further k-points) on 16 vCPUs (AMD EPYC).", "Together these used 54 vCPU-minutes."]}}